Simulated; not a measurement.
{"formula": "CsTi3Si2O(PO4)6", "space_group": "C2/c", "property": "effective masses", "method": {"name": "r²SCAN+U without spin–orbit coupling or phonons, as the bare bands' conductivity masses, averaged over each edge's carriers at 300 K", "program": "The DFT code and BoltzTraP2 26.3.1"}, "notes": ["A carrier's mass is the harmonic mean over directions.", "The distance to the next band is the least at one k-point, among the states within 0.1 eV of the edge.", "A density-of-states mass is that of one band with both spins which would hold as many carriers.", "The moments are held in their order, which a real crystal may have lost at 300 K. Another order, even of nearly the same energy, can halve or double a heavy mass.", "Values are capped at 50 mₑ. A heavier mass is only rough, and the interpolation's noise can make it far too light.", "These masses can depend strongly on the U, and with the same U two codes differed by a quarter in one of our tests. Real carriers in such a crystal may hop as small polarons, which are left out.", "Coordinates of k are in the reciprocal axes of the conventional cell.", "The remaining notes are on the crystal's structure and ground state.", "r²SCAN+U can choose the wrong magnetic order, or give one to a crystal that really has none.", "A U can give moments to a compound with one d electron that really has none, as it does the metal SrVO₃, and VO₂, whose ions really pair.", "With a U, an order of the d orbitals can distort a crystal far more than it really does."], "caution": "Some of these results are doubtful; see the notes after them.", "structure": {"cell": {"a": 8.218, "b": 14.246, "c": 17.65, "beta": 90.5}, "sites": [["Cs", "4e", 0, 0.3358, 0.25], ["Ti", "4e", 0, 0.6657, 0.25], ["Ti", "8f", 0.0004, 0.3332, 0.4808], ["Si", "8f", 0.0014, 0.0002, 0.5898], ["P", "8f", 0.1424, 0.4757, 0.6086], ["P", "8f", 0.1447, 0.1919, 0.6088], ["P", "8f", 0.2173, 0.1673, 0.1083], ["O", "4a", 0, 0, 0], ["O", "8f", 0.026, 0.2224, 0.5463], ["O", "8f", 0.0384, 0.4411, 0.0826], ["O", "8f", 0.0683, 0.0991, 0.122], ["O", "8f", 0.0861, 0.4412, 0.6841], ["O", "8f", 0.1177, 0.0829, 0.6218], ["O", "8f", 0.1213, 0.2377, 0.6841], ["O", "8f", 0.1445, 0.2612, 0.0839], ["O", "8f", 0.1542, 0.4014, 0.5464], ["O", "8f", 0.1789, 0.298, 0.417], ["O", "8f", 0.1791, 0.3758, 0.9539], ["O", "8f", 0.1801, 0.0163, 0.878], ["O", "8f", 0.1988, 0.3229, 0.8161]], "relaxed_in": "r²SCAN+U (U = 1.4 eV on Ti)", "starting_structure": "a measured one from the Crystallography Open Database"}, "values": {"electron_mass_mₑ": 17, "electron_masses_by_direction_mₑ": {"along b": 11, "along a": 12, "along c": "over 50"}, "electron_density_of_states_mass_mₑ": 12, "effective_density_of_conduction_states_at_300_K_per_cm3": 1.1e+21, "conduction_bottom_at": "near k = (0.33, 0.97, 0.19)", "distance_to_the_next_conduction_band_of_its_spin_eV": 0.0, "distance_to_the_conduction_bottom_of_the_other_spin_eV": 0.02, "hole_mass_mₑ": "over 50", "hole_masses_by_direction_mₑ": {"along c": "over 50", "along b": "over 50", "along a": "over 50"}, "hole_density_of_states_mass_mₑ": 12, "effective_density_of_valence_states_at_300_K_per_cm3": 1.1e+21, "valence_top_at": "zone-boundary point k = (0, 1, 0)", "distance_to_the_next_valence_band_of_its_spin_eV": 0.0, "distance_to_the_valence_top_of_the_other_spin_eV": 2.92}, "ground_state": {"method": "r²SCAN+U", "program": "dft", "energy_above_hull_meV_per_atom": 0, "magnetic_order": "ferromagnetic", "kind_of_order_is_decided_in_this_method": false}, "notes_on_the_results": {"notes": ["Electrons, whose edge lies at a point near k = (0.33, 0.97, 0.19): 11.1 mₑ along b, 11.5 along a and 2800 along c, with a harmonic mean of 16.9. Their density-of-states mass, that of one band with both spins which would hold as many carriers as all their valleys do, is 12.1 mₑ. Two bands of one spin meet at the edge, to within 5 meV. The other spin's edge lies about 0.02 eV higher.", "The valence band comes within 0.02 eV of its top at a point near k = (0.33, 0.97, 0.19) too.", "Holes, whose edge lies at the zone-boundary point k = (0, 1, 0): 59 mₑ along c, 250 along b and 550 along a, with a harmonic mean of 130. Their band comes within 0.02 eV of that edge at a point near k = (0.33, 0.97, 0.19), where the gap counts as direct. Their density-of-states mass, that of one band with both spins which would hold as many carriers as all their valleys do, is 12.3 mₑ. At the edge's own wavevector, the next band of its spin lies 0.02 eV lower. Among the states within 0.1 eV of the edge, that vertical distance falls to zero. The other spin's edge lies about 2.92 eV lower.", "The gap of these bands, 0.61 eV, is well under HSE06's, 1.49, but HSE06 can overstate the gaps of such compounds, so either may be the nearer.", "The remaining notes are on the crystal's structure and ground state.", "The crystal's relaxation began in space group P-31c with 74 atoms in the primitive cell, and didn't keep that symmetry.", "The magnetic order is undecided, since the lowest states are too close to rank with confidence."], "on_the_method": {"known_error": "We have no test on magnets or on bands as narrow as its electrons' and holes', whose masses depend strongly on the functional and the U, and whose real carriers often hop as small polarons."}}, "run_times": {"this_property": ["r²SCAN+U single point with band energies, 5 runs (74 atoms, 50 k-points, spin-polarised): from 1.9 min (bands at 2 k-points) to 9.1 min (bands at 320 k-points) on 16 vCPUs (AMD EPYC), summing to 29 min.", "BoltzTraP2, band interpolation and Boltzmann transport (74 atoms, 26 bands, 190 irreducible k-points): 5 s on 4 vCPUs (Intel Xeon).", "Together these used 7.7 vCPU-hours."]}}